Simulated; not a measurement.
{"compound": "Ru(C9H12)(acac)2", "formula": "C19H26O4Ru", "g_per_mol": 419.5, "ligands_with_charges_guessed_from_their_bond_lengths": {"C9H12": "C1=CC2CC=CC(C1)C2, bound by 4 C", "acac": "CC(=O)C=C(C)[O-], bound by 2 O"}, "crystal": "The start is a measured structure (at 200 K, Hiroi et al., 2013, doi:10.1021/ol400963d; COD 1512069). As it's used here, it's in P-1 and is made of molecules, with 2 C19H26O4Ru in a primitive cell.", "method": "Plane-wave PAW DFT in VASP 6.6.1, at 520 eV, without spin–orbit coupling. rev-vdW-DF2 relaxed the crystal, with its cell and in its starting symmetry unless a mode at Γ proved clearly unstable, and the free molecule. r²SCAN-D4, r²SCAN+rVV10 and, in all but the dearest crystals, PBE0-D4 are single points on those structures. The compound is taken to stay this crystal and to evaporate whole: melting, other crystal forms, the loss of a ligand and decomposition weren't calculated, so a value doesn't show that it can be sublimed. Each molecule is in a cube that keeps it over 9 Å from its images, with a dipole correction. The crystal's k-mesh is 2×2×2 for its energies, in a primitive cell of 7.7×10.1×12.1 Å. PBE0's exact exchange is cut off at 7 Å in both phases. No larger or smaller molecule was tried in the vapour. Its vibrations weren't calculated, so it has no vapour pressure, and the crystal's stability is untested.", "known_errors": ["In a check against measurements, rev-vdW-DF2 met our marks for enthalpies and temperatures, but missed our mark for changes between like compounds. They're mostly halides, carbonyls, cyclopentadienyls and β-diketonates, with no amide or alkoxide. Some vibrations, single points and gases' shapes were redone after its first scores.", "On 69 measured crystals the enthalpy's mean error was 13% in rev-vdW-DF2, 13% in r²SCAN-D4, 19% in r²SCAN+rVV10 and 11% in PBE0-D4, with biases of +8%, +3%, +17% and +3%. Part of that is the measurements', as two of one compound differ by 13% on average, in the 39 that have several. In rev-vdW-DF2 the change between 92 like pairs was off by 14 kJ/mol (81% of its mean size), with the right sign in 40 of the 53 changes of 10 kJ/mol or more.", "On 29, the kelvins at which a measured pressure is reached were off by 8%, 12%, 8% and 12%, in that order of methods, and the pressures by a mean 1.0, 1.6, 1.0 and 1.7 powers of ten. For the 16 metal-organics, hypothetical packings included, log10 of the calculated pressure over the measured one averaged +1.2, +1.9, +0.1 and +2.4, and 9 M(acac)3's entropies of sublimation were 12 to 20% too high, which r²SCAN+rVV10's high enthalpies offset.", "Hypothetical packings were off by 24% in 25 enthalpies and 15% in 6 temperatures, in rev-vdW-DF2. The worst temperature, ZrBr4's, was off by -44%.", "A second DFT program, our DFT code, repeated 44 early crystals' static energies on the same structures. It differed by a mean 1.5% in r²SCAN+rVV10, but was always lower in rev-vdW-DF2: by 4 to 7% for compounds with carbon, and by up to 18% for halides.", "In small crystals, 680 eV (six tested) or finer grids (five) moved the static energies by 0.6% at most. Another 3 Å on the least vacuum and the mesh's least repeat (eleven) moved them by up to 0.3%, or 2% in SbI3. A larger cell for the vibrations moved six crystals' entropies by up to 1.6%, and their lowest optical modes by up to 7%, but in 39 whose first cell had forces of over 0.04 eV/Å it moved the entropy by up to 6%, and in 17 of those a low mode by 10 to 58%. ", "For a random 30 early molecules of over 35 atoms, a longer search of the gas's shapes, from another seed, gained at most 0.6 kJ/mol (0.3% of the static energy). "], "spin": {"net_unpaired_electrons": "0", "about": "No other spin of the crystal's own molecule was calculated."}, "sublimation": [{"change": "Ru(C9H12)(acac)2, crystal → Ru(C9H12)(acac)2, gas", "static_energy_kJ_per_mol": {"rev-vdW-DF2": 136.9, "r²SCAN-D4": 122.5, "r²SCAN+rVV10": 141.7, "PBE0-D4": 118.8, "range": "22.9 kJ/mol, 18% of their mean size"}, "enthalpy_at_298_K_kJ_per_mol_guessed_as_2RT_less": {"rev-vdW-DF2": 132.0, "r²SCAN-D4": 117.5, "r²SCAN+rVV10": 136.8, "PBE0-D4": 113.8, "range": "23.0 kJ/mol, 18% of their mean size"}}], "parts_of_the_first_static_energy_kJ_per_mol": {"parting_the_rigid_molecules_in_rev-vdW-DF2": 141.9, "their_relaxing_in_the_gas_in_rev-vdW-DF2": -5.0, "the_D4_term_of_r²SCAN-D4": 84.3, "the_D4_term_of_PBE0-D4": 134.9}, "in_rev-vdW-DF2": {"mean_bonds_Å": {"measured": {"Ru–O": 2.078, "Ru–C": 2.2}, "relaxed_crystal": {"Ru–O": 2.077, "Ru–C": 2.197}, "gas": {"Ru–O": 2.075, "Ru–C": 2.194}}, "crystal": {"density_g_per_cm3": 1.606, "short_contacts_between_molecules_Å": {"C···H": 2.65, "H···H": 2.12, "O···H": 2.52}, "space_group": "P-1", "hall_symbol": "-P 1", "cell_Å_and_degrees": [7.718, 10.063, 12.141, 84.663, 76.691, 70.971], "fractional_sites": "Ru 0.7648 0.2920 0.2744; O 0.5558 0.2377 0.2245; O 0.9502 0.0955 0.2258; O 0.6653 0.1931 0.4206; O 0.9886 0.2911 0.3434; C 0.7460 0.0095 0.1520; C 0.8957 0.1874 0.5248; C 0.5795 0.1225 0.1764; C 0.9185 0.0007 0.1771; C 0.7355 0.1600 0.5092; C 0.0101 0.2484 0.4444; C 0.4077 0.1173 0.1402; C 0.0855 0.8726 0.1419; C 0.6323 0.0874 0.6028; C 0.1764 0.2723 0.4747; C 0.6663 0.6566 0.1493; C 0.4365 0.5289 0.2185; C 0.9721 0.4983 0.1783; C 0.7823 0.5959 0.2398; C 0.5968 0.5407 0.1201; C 0.5220 0.4809 0.3210; C 0.9309 0.3796 0.1333; C 0.6847 0.5102 0.3293; C 0.7548 0.3993 0.1085; H 0.7409 0.9196 0.1104; H 0.9399 0.1515 0.6045; H 0.3912 0.1853 0.0638; H 0.2806 0.1599 0.2058; H 0.4191 0.0104 0.1190; H 0.1838 0.8557 0.1984; H 0.1597 0.8907 0.0552; H 0.0444 0.7779 0.1415; H 0.7220 0.0301 0.6614; H 0.5805 0.0143 0.5677; H 0.5086 0.1666 0.6506; H 0.2167 0.2083 0.5486; H 0.1383 0.3844 0.4953; H 0.2975 0.2507 0.4026; H 0.5448 0.7495 0.1792; H 0.7557 0.6899 0.0744; H 0.3245 0.6313 0.2338; H 0.3721 0.4529 0.2006; H 0.0398 0.5555 0.1082; H 0.0693 0.4567 0.2359; H 0.8030 0.6805 0.2820; H 0.5474 0.5669 0.0399; H 0.4330 0.4546 0.3984; H 0.0503 0.2912 0.0953; H 0.7182 0.5021 0.4130; H 0.7427 0.3238 0.0535"}, "gas": {"Ru(C9H12)(acac)2": {"search": "The learned potential OrbMol-v2 relaxed 16 shaken starts, with any groups turned, and no other isomer tried. DFT relaxed the shape that it has in the crystal's start, and the potential's lowest. They ended within 0.3 kJ/mol.", "ligand_atoms_at_bonding_distance": "Ru has 4 C and 4 O", "dipole_D": 1.52, "structure_Å": "Ru 0.070 0.031 -0.135; O -1.385 -1.281 -0.841; O 0.387 -1.248 1.459; O -1.602 0.714 0.871; O 1.247 1.221 1.104; C -1.278 -2.883 0.953; C -0.517 2.096 2.489; C -1.793 -2.335 -0.229; C -0.237 -2.334 1.722; C -1.637 1.512 1.872; C 0.817 1.906 2.102; C -2.957 -3.013 -0.913; C 0.218 -3.035 2.979; C -3.021 1.805 2.398; C 1.919 2.558 2.904; C 1.765 0.774 -3.386; C -0.596 0.148 -3.073; C 2.798 0.818 -1.151; C 1.871 1.597 -2.095; C 0.834 -0.410 -3.094; C -0.666 1.099 -1.902; C 2.088 -0.475 -0.827; C 0.490 1.750 -1.436; C 1.157 -1.027 -1.724; H -1.735 -3.803 1.315; H -0.698 2.736 3.352; H -2.689 -3.246 -1.955; H -3.811 -2.319 -0.945; H -3.260 -3.935 -0.401; H 0.128 -2.345 3.833; H 1.283 -3.298 2.888; H -0.362 -3.943 3.182; H -3.003 2.467 3.272; H -3.516 0.859 2.666; H -3.624 2.270 1.603; H 1.528 3.175 3.722; H 2.539 3.180 2.241; H 2.573 1.776 3.320; H 1.351 1.371 -4.216; H 2.771 0.438 -3.689; H -0.819 0.672 -4.023; H -1.342 -0.649 -2.953; H 3.771 0.623 -1.641; H 3.000 1.376 -0.226; H 2.283 2.600 -2.300; H 0.934 -1.188 -3.870; H -1.647 1.505 -1.638; H 2.532 -1.117 -0.059; H 0.369 2.634 -0.801; H 0.887 -2.083 -1.609"}}}, "run_times": ["r²SCAN single point on a molecule, to choose its spin, in VASP (50 atoms): 175 s on 16 vCPUs (AMD EPYC).", "rev-vdW-DF2 relaxation of a crystal and its cell in VASP (100 atoms): 2,120 s on 16 vCPUs (AMD EPYC).", "single points on a crystal, up to r²SCAN+rVV10, in VASP (100 atoms): 611 s on 16 vCPUs (AMD EPYC).", "single points on a crystal, up to PBE0, in VASP (100 atoms): 4,973 s on 16 vCPUs (AMD EPYC).", "rev-vdW-DF2 single point on a molecule in its crystal's shape, in VASP (50 atoms): 147 s on 16 vCPUs (AMD EPYC).", "a search of a molecule's shapes, with the learned potential OrbMol-v2 (50 atoms): 81 s on 8 vCPUs (Intel Xeon).", "rev-vdW-DF2 relaxation of a molecule in VASP, 2 runs (50 atoms): 1,411 to 1,913 s each on 16 vCPUs (AMD EPYC).", "single points on a molecule, up to r²SCAN+rVV10, in VASP (50 atoms): 620 s on 16 vCPUs (AMD EPYC).", "single points on a molecule, up to PBE0, in VASP (50 atoms): 894 s on 16 vCPUs (AMD EPYC)."]}